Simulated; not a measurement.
{"formula": "LaAg2Al10", "space_group": "Fmmm", "property": "orbital make-up of the electronic states", "method": {"name": "r²SCAN, with Löwdin's projections of the states", "program": "our DFT code", "known_error": "In our tests on 61 crystals, our DFT code and VASP agreed within 0.05 eV on a centre and 1 point on a share nine times in ten, but another choice of orbitals often changes a share by 10 to 60% of itself, and typically moves a centre by 0.1 eV, or by 0.3 for an early metal's d and 0.7 for a metal's p."}, "notes": ["Our DFT code projects the states on free atoms' orbitals, made orthogonal by Löwdin's method, and our own script averages over energy, so counts and shares are approximate.", "A shell's centre is the mean energy of the middle 80% of its filled states, over all its element's atoms, and its marks are the means around their 10% and 90% points. Its count includes its share of the bonds, so a formally empty shell has one too.", "Energies are from the Fermi level, and states are counted down to −12 eV, or −17 for La 5d and Al 3p. A shell may have gaps between its marks, so its centre is a mean and needn't be a level. Weight in a distant band can pull a mark far out, and the centre too.", "Densities of states are of both spins, and are converged to about 5%, except beside narrow peaks and in dips. Those at the Fermi level are averaged over about 0.1 eV, so beside a steep edge they take in its tail.", "The rest of the states lies in shells that aren't named, such as most elements' outer s, or in no orbital, as between the atoms. Most metals' empty p shells aren't projected on, so their neighbours' counts and shares take in part of that weight.", "The d shell of La is wide enough to take in part of the neighbours' states, so its weight in the filled states and at the Fermi level can be too high.", "The f shell of La is empty in the free atom, so its count is mixed in from other states, and its weight in the filled states and at the Fermi level depends much on the projection."], "values": {"filled_shells": {"La 5d": {"electrons_per_atom": 2.4, "centre_eV": -2.7, "lower_mark_eV": -6.6, "upper_mark_eV": -0.5}, "La 4f": {"electrons_per_atom": 0.2, "centre_eV": -1.06, "lower_mark_eV": -4.1, "upper_mark_eV": -0.1}, "Ag 4d": {"electrons_per_atom": 9.7, "centre_eV": -6.32, "lower_mark_eV": -7.5, "upper_mark_eV": -4.8}, "Al 3p": {"electrons_per_atom": 2.1, "centre_eV": -4.16, "lower_mark_eV": -8.4, "upper_mark_eV": -0.9}}, "states_at_the_fermi_level_per_eV_per_atom": 0.35, "mean_states_per_eV_per_atom_in_ranges_from_the_fermi_level": {"−1.5 to 0 eV": 0.33, "−0.3 to 0 eV": 0.36, "0 to 0.3 eV": 0.37, "0 to 1.5 eV": 0.47}, "shares_at_the_fermi_level_percent": {"Al 3p": 51, "La 5d": 12, "La 4f": 4, "Ag 4d": 2, "the rest": 31}, "states_at_the_fermi_level_per_eV_per_atom_of_its_element": {"La 5d": 0.53, "La 4f": 0.17, "Ag 4d": 0.057, "Al 3p": 0.23}}, "structure": {"cell": {"a": 5.366, "b": 12.775, "c": 13.59}, "sites": [["La", "4a", 0, 0, 0], ["Ag", "8d", 0.25, 0, 0.25], ["Al", "8e", 0.25, 0.25, 0], ["Al", "16m", 0, 0.112, 0.3873], ["Al", "16m", 0, 0.1802, 0.1767]], "relaxed_in": "r²SCAN", "starting_structure": "a calculated one from the Alexandria database"}, "ground_state": {"method": "r²SCAN", "program": "our DFT code", "energy_above_hull_meV_per_atom": 47, "magnetic_order": "none"}, "notes_on_the_results": {"notes": ["Within 1.5 eV of the Fermi level the density of states, per eV and atom and averaged over about 0.1 eV, is highest (0.56) at +1.40 eV. Within 1.5 eV of the Fermi level it is lowest (0.23) at −1.20 eV."]}, "run_times": {"this_property": ["Our DFT code, r²SCAN single point with density of states (13 atoms, 8×8×8 k-mesh, 14×14×14 k-mesh for the density of states): 40 s on 16 vCPUs (AMD EPYC)."]}}